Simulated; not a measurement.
{"formula": "K2AtCl", "space_group": "R-3m", "property": "spin–orbit splittings at the band edges", "method": {"name": "r²SCAN with spin–orbit coupling", "program": "dft", "known_error": "In our tests on 11 semiconductors with no atom heavier than tellurium, r²SCAN's split-off energies were typically 5% under the measured ones (in Carrier and Wei, arXiv:cond-mat/0403409), while its gaps are usually too narrow, and its spin splittings have had only one test against measurement (Sakano et al., arXiv:1205.3005)."}, "notes": ["The bands, and so the gap, were made self-consistent with spin–orbit coupling, with no atom moved.", "The crystal has an inversion, which with time reversal keeps every level twofold, so no band's spins are split.", "The remaining notes are on the crystal's structure and ground state.", "Nearly all the compounds of At from which the hull is built are copies of like elements' compounds, so a missing competing phase is likelier than usual.", "Spin–orbit coupling, left out unless a result names it, is strong in At. In our r²SCAN tests it raised four astatides' formation energies by 0.2 eV per At atom, lowered KAtF₄'s by as much, and narrowed the astatides' gaps by up to 0.9 eV.", "The gap in r²SCAN+rVV10 is typically 20 to 30% too narrow, by our tests.", "With spin–orbit coupling a gap in r²SCAN+rVV10 is usually too narrow, so it needn't be nearer the real one than the gap without."], "values": {"r²SCAN_gap_without_the_coupling_eV": 3.63, "r²SCAN_gap_with_the_coupling_eV": 2.78, "valence_top_at": "Γ", "conduction_bottom_at": "Γ", "valence_spin_splitting_meV": 0, "valence_spin_splitting_coefficient_α_eV_Å": 0, "conduction_spin_splitting_meV": 0, "conduction_spin_splitting_coefficient_α_eV_Å": 0}, "structure": {"cell": {"a": 4.722, "c": 23.387}, "sites": [["K", "6c", 0, 0, 0.2376], ["At", "3a", 0, 0, 0], ["Cl", "3b", 0, 0, 0.5]], "relaxed_in": "r²SCAN+rVV10", "starting_structure": "a guess, made by putting other elements into another crystal's structure, with its cell estimated from like compounds, by learned potentials and a fit to DFT's volumes"}, "ground_state": {"method": "r²SCAN+rVV10", "program": "dft", "energy_above_hull_meV_per_atom": 26, "magnetic_order": "none"}, "notes_on_the_results": {"notes": ["Without the coupling, the valence edge at Γ has three levels within 860 meV. With it, the second pair of levels there lies 712 meV lower than the first, and the third 2.96 eV lower. The closest fit to one threefold level has a split-off energy of 2.50 eV. That doesn't count as a value, since levels so far apart may be unrelated, and fit by chance.", "Without the coupling, the conduction edge isn't a threefold level that lies clear of the other bands, so it gets no split-off energy."]}, "run_times": {"this_property": ["r²SCAN single point, 2 runs (4 atoms): 4 s (64 k-points) and 6 s (256 k-points) on 4 vCPUs (Intel Xeon).", "r²SCAN single point with band energies, 2 runs (4 atoms, 64 k-points): 4 s (bands at 7 k-points) and 8 s (bands at 48 k-points) on 4 vCPUs (Intel Xeon).", "r²SCAN+SOC single point with band energies (4 atoms, 64 k-points, with a search for the band edges over many further k-points): 25 s on 16 vCPUs (Intel Xeon).", "Together these used 8.1 vCPU-minutes."]}}